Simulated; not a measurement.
{"formula": "PtCu4Au4", "space_group": "I4/mmm", "property": "Bader charges", "method": {"name": "r²SCAN, with Bader's analysis of the density", "program": "our DFT code", "known_error": "In our tests on over 100 crystals, our DFT code's and VASP's mean charges of an element differed by 0.01 e in the median, and by about 0.3 e at most, in perchlorates, where our DFT code's match a calculation with all the electrons."}, "notes": ["A Bader charge is not an oxidation state: in a salt it's usually smaller, and in an alloy it also counts how the atoms share the space.", "Our own script averages the atoms' charges, and gives any maximum of the density on a bond between two like atoms of a non-metal or metalloid to those atoms.", "Electrons between the atoms, as in an electride, count as an atom's unless the density has a maximum there.", "The values leave out spin–orbit coupling."], "values": {"mean_charges_e": {"Pt": -0.42, "Cu": 0.36, "Au": -0.26}, "mean_basin_volumes_Å3": {"Pt": 17.6, "Cu": 11.1, "Au": 17.7}}, "structure": {"cell": {"a": 8.486, "c": 3.68}, "sites": [["Pt", "2a", 0, 0, 0], ["Cu", "8h", 0.335, 0.335, 0], ["Au", "8i", 0.3208, 0, 0]], "relaxed_in": "r²SCAN", "starting_structure": "a calculated one from the Alexandria database"}, "ground_state": {"method": "r²SCAN", "program": "our DFT code", "energy_above_hull_meV_per_atom": 28, "magnetic_order": "none"}, "run_times": {"this_property": ["Our DFT code, r²SCAN single point with Bader charges (9 atoms, 648 k-points): 30 s on 4 vCPUs (AMD EPYC)."]}}